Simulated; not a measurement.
{"series": "Capture at the levels of In_Zr in monoclinic ZrO₂", "what_changes": "the charge", "about": "These values are gathered from the members' own records, and the series may have further members that aren't given here. A pair of members is compared in the methods that have both. The methods disagree on it if two put it in opposite orders, each by more than any stated margin, and it's otherwise too close to tell if one is within that margin. Signs are counted likewise. A percentage is null where the mean size is within the margin. Agreement between methods doesn't show that they're right.", "quantities": [{"quantity": "the level above the valence band, in eV", "methods_and_checks": ["DFT, in supercells of 120 to 224 sites, with the screened hybrid HSE06, r²SCAN with 1/ε∞ of exact exchange (DD-r²SCAN), the middle-range hybrid HISS and plain r²SCAN. Each has its own band edges and its own curves, along the line between the two charges' minima. A small v is a vacancy. HSE06's levels passed their lab check, missing 55 measured ones, mostly in Si, Ge and GaN, by 0.13 eV on average (10% of the gap), while HISS's and r²SCAN's failed it. HSE06's differences within a host missed by 0.14 eV, nearly their own mean size, its only three in oxides were about 0.4 eV too shallow, and no gate oxide or silicon nitride was checked."], "members": [{"member": "(+1/0)", "note": "Its own record has further notes. The search for starts, in HSE06 or r²SCAN, met a state well under its own lowest In_Zr(+1), at this charge or another, in which the host had rearranged further or another defect had formed. That state wasn't taken as a start. The search for starts, in HSE06 or r²SCAN, met a state well under its own lowest In_Zr(0), at this charge or another, in which the host had rearranged further or another defect had formed. That state wasn't taken as a start.", "HSE06": 0.45, "DD-r²SCAN": 0.86, "HISS": 0.97}, {"member": "(0/-1)", "note": "Its own record has further notes. The search for starts, in HSE06 or r²SCAN, met a state well under its own lowest In_Zr(0), at this charge or another, in which the host had rearranged further or another defect had formed. That state wasn't taken as a start.", "HSE06": 0.63, "DD-r²SCAN": 0.99, "HISS": 1.1, "r²SCAN": 0.08}], "agreement": {"margin": 0.03, "all methods": {"on_each_member's_sign": {"agree": 2, "disagree": 0}, "on_each_pair's_order": {"disagree": 0}}, "DD-r²SCAN against HSE06": {"on_each_member's_sign": {"agree": 2, "disagree": 0}, "on_each_pair's_order": {"disagree": 0}, "mean_difference": 0.385, "mean_absolute_difference_as_percent_of_the_mean_size": 71.3, "mean_absolute_difference_in_changes_between_members_as_percent_of_their_mean_size": 27.8}, "HISS against HSE06": {"on_each_member's_sign": {"agree": 2, "disagree": 0}, "on_each_pair's_order": {"disagree": 0}, "mean_difference": 0.495, "mean_absolute_difference_as_percent_of_the_mean_size": 91.7, "mean_absolute_difference_in_changes_between_members_as_percent_of_their_mean_size": 27.8}}}, {"quantity": "the mean of the two charges' relaxation energies, in eV", "methods_and_checks": ["DFT, in supercells of 120 to 224 sites, with the screened hybrid HSE06, r²SCAN with 1/ε∞ of exact exchange (DD-r²SCAN), the middle-range hybrid HISS and plain r²SCAN. Each has its own band edges and its own curves, along the line between the two charges' minima. A small v is a vacancy. These missed their lab check: 20 in HSE06, mostly in GaN, were too large by 0.17 eV on average (53% of their mean), as an offset and not a factor, though changes within a host were good to 28%."], "members": [{"member": "(+1/0)", "note": "Its own record has further notes. HSE06's and DD-r²SCAN's rest on an extended curve.", "HSE06": 1.13, "DD-r²SCAN": 1.18, "HISS": 1.34}, {"member": "(0/-1)", "note": "Its own record has further notes. HSE06's, DD-r²SCAN's, HISS's and r²SCAN's rest on an extended curve.", "HSE06": 1.33, "DD-r²SCAN": 1.28, "HISS": 1.45, "r²SCAN": 0.3}], "agreement": {"margin": 0.03, "all methods": {"on_each_member's_sign": {"agree": 2, "disagree": 0}, "on_each_pair's_order": {"disagree": 0}}, "DD-r²SCAN against HSE06": {"on_each_member's_sign": {"agree": 2, "disagree": 0}, "on_each_pair's_order": {"disagree": 0}, "mean_difference": 0.0, "mean_absolute_difference_as_percent_of_the_mean_size": 4.1, "mean_absolute_difference_in_changes_between_members_as_percent_of_their_mean_size": 50.0}, "HISS against HSE06": {"on_each_member's_sign": {"agree": 2, "disagree": 0}, "on_each_pair's_order": {"disagree": 0}, "mean_difference": 0.165, "mean_absolute_difference_as_percent_of_the_mean_size": 13.4, "mean_absolute_difference_in_changes_between_members_as_percent_of_their_mean_size": 45.0}}}, {"quantity": "the classical barrier to capturing a hole, in eV, where the level is in the gap and the curves give one under 2.5", "methods_and_checks": ["DFT, in supercells of 120 to 224 sites, with the screened hybrid HSE06, r²SCAN with 1/ε∞ of exact exchange (DD-r²SCAN), the middle-range hybrid HISS and plain r²SCAN. Each has its own band edges and its own curves, along the line between the two charges' minima. A small v is a vacancy. These missed their lab check: half of 16 in HSE06 were 0.12 to 2.3 eV where the measured activation energy is under 0.09, so a high one doesn't show that the real capture is slow."], "members": [{"member": "(+1/0)", "note": "Its own record has further notes. HSE06's, DD-r²SCAN's and HISS's rest on an extended curve.", "DD-r²SCAN": 0.02, "HISS": 0.03}, {"member": "(0/-1)", "note": "Its own record has further notes. HSE06's, DD-r²SCAN's, HISS's and r²SCAN's rest on an extended curve.", "HSE06": 0.07, "DD-r²SCAN": 0.0, "HISS": 0.01, "r²SCAN": 0.04}]}]}